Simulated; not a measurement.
{"material": "amorphous Pr₀.₆Sc₀.₄O₁.₅ on 4H-SiC", "family": "amorphous insulators on GaN and silicon carbide", "design": {"channel": "4H-SiC", "host": "Pr", "guest": "Sc", "share": 0.4, "nitrogen": 0}, "what": "one cell of amorphous Pr₀.₆Sc₀.₄O₁.₅", "formula": "Pr24Sc16O60", "method": "Quenched from the melt with the learned potential PET-MAD, which also gave the vibrations, and relaxed with its cell in r²SCAN (our DFT code). The gap with vibrations is from one snapshot, so its difference from the gap at rest is noisy. A gap is at Γ. It passes over one filled level for every 20 anions, and up to as many empty ones that are spread over fewer than ten atoms. The optical permittivity is from r²SCAN in VASP.", "check_against_measurements": {"summary": "Barriers for holes were compared with 18 photoemission values from three groups, mostly of simple oxides on GaN. A change of insulator within one group's values was 0.63 eV off, against 1.03 eV for predicting no change, but among the metal oxides alone it was hardly better than predicting no change. Barriers for electrons failed the same check (1.6 eV off, no better than no change), and oxynitrides, the interface's own dipole and the other properties are unchecked.", "properties": {"barrier for holes": {"bar": "missed, with an error in a change of 0.63 eV, where 0.5 was allowed and predicting no change gives 1.03", "least_change_taken_as_resolved": "0.65 eV"}}, "failed": {"barrier for electrons": "an error in a change of 1.63 eV, against a bar of 0.50 and 1.60 for predicting no change"}}, "known_limit": "Against 12 measured cases on GaN and SiC, ten of this method's conduction edges were within about 0.8 eV, as often high as low. MgO's was about 3 eV too low, and that of an oxide of Al and Ti 1.5 eV too high. So a change in the barrier for electrons between insulators was no better than predicting none. Where our DFT code holds a lanthanide's 4f shell in the core, it uses pslibrary's PAW files with an added f projector. That projector was set by agreement with VASP, so a repeat in VASP isn't wholly independent.", "caveats": ["The learned potential treated Pr as La. DFT has Pr with its 4f shell in the core, so the edges leave out any 4f levels.", "By our own rule, a cell is partly crystallised if its cations' strongest Bragg peak is over half a perfect crystal's. Glassy ones have 0.15 to 0.4 of it, and some lie between.", "The hybrid's gaps of these glasses can miss those of real films by about 2 eV either way. Silica's is 9.9 eV against a measured 8.9 (Afanas'ev and Stesmans, 2000), and MgO's barriers on GaN are 2.3 eV for holes and 0.1 for electrons, against a measured 1.2 and 2.8 (Supardan and colleagues, 2019)."], "quench_ps": 13.8, "partly_crystallised": false, "density_g_cm3": 5.415, "optical_permittivity_zz": 4.101, "gap_ev": {"r2scan": 4.035, "hse06": 5.029, "dielectric_dependent_pbe0": 5.714, "dielectric_dependent_pbe0_with_vibrations": 5.47}, "cations": {"Pr": {"anions_around": 6.625, "median_bond_angstrom": 2.439}, "Sc": {"anions_around": 5.562, "median_bond_angstrom": 2.095}}, "largest_force_left_ev_angstrom": 0.027, "structure_from_learned_potential": {"lattice_angstrom": [[11.663, 0.0, 0.0], [0.0, 11.663, 0.0], [0.0, 0.0, 11.663]], "sites_fractional": [["O", 0.722, 0.4321, 0.0579], ["Pr", 0.8162, 0.7849, 0.4799], ["Pr", 0.7865, 0.3171, 0.7456], ["Pr", 0.0965, 0.4334, 0.7746], ["O", 0.0782, 0.669, 0.1786], ["O", 0.6577, 0.9133, 0.5107], ["O", 0.0898, 0.2948, 0.317], ["Pr", 0.096, 0.7633, 0.9942], ["Pr", 0.1761, 0.75, 0.6804], ["Sc", 0.6995, 0.291, 0.4501], ["O", 0.9112, 0.1405, 0.8406], ["O", 0.9169, 0.3921, 0.879], ["Pr", 0.3095, 0.5666, 0.9778], ["Sc", 0.8619, 0.7366, 0.7598], ["O", 0.3975, 0.1086, 0.5143], ["O", 0.5654, 0.8438, 0.1268], ["O", 0.7975, 0.899, 0.8144], ["O", 0.3958, 0.7589, 0.6594], ["Pr", 0.0213, 0.2495, 0.5088], ["O", 0.2604, 0.7205, 0.8637], ["Sc", 0.9221, 0.2681, 0.2541], ["Pr", 0.7201, 0.7989, 0.0058], ["O", 0.7082, 0.7362, 0.6594], ["O", 0.8476, 0.3699, 0.3767], ["O", 0.9521, 0.3919, 0.1352], ["Sc", 0.0655, 0.9597, 0.4426], ["O", 0.4887, 0.3591, 0.0917], ["Sc", 0.5776, 0.4645, 0.9707], ["O", 0.8, 0.8847, 0.2741], ["Pr", 0.022, 0.2568, 0.9794], ["O", 0.2027, 0.3882, 0.0315], ["O", 0.4491, 0.504, 0.6326], ["Sc", 0.7618, 0.0683, 0.8758], ["O", 0.7557, 0.0176, 0.0416], ["O", 0.3694, 0.0499, 0.9698], ["O", 0.6345, 0.4577, 0.8033], ["O", 0.6804, 0.2153, 0.9035], ["Pr", 0.9869, 0.5426, 0.4958], ["O", 0.8587, 0.6315, 0.3594], ["O", 0.908, 0.9482, 0.5594], ["O", 0.3365, 0.5725, 0.1816], ["Sc", 0.1336, 0.1305, 0.2523], ["Pr", 0.6533, 0.2183, 0.102], ["O", 0.4387, 0.2169, 0.7392], ["Sc", 0.5005, 0.3758, 0.7274], ["O", 0.1913, 0.9755, 0.2981], ["Pr", 0.3843, 0.8918, 0.8491], ["O", 0.1704, 0.2379, 0.8431], ["O", 0.3, 0.7926, 0.0987], ["Pr", 0.0054, 0.9933, 0.7392], ["O", 0.509, 0.6195, 0.9993], ["O", 0.8277, 0.6484, 0.1176], ["Sc", 0.4624, 0.7132, 0.1692], ["O", 0.9498, 0.8681, 0.0958], ["O", 0.0518, 0.5768, 0.9411], ["O", 0.4271, 0.8292, 0.3188], ["O", 0.2118, 0.9566, 0.7551], ["O", 0.0982, 0.0814, 0.5768], ["O", 0.1548, 0.5584, 0.6388], ["Pr", 0.7468, 0.5106, 0.2451], ["O", 0.2868, 0.1712, 0.183], ["O", 0.7004, 0.0713, 0.6935], ["O", 0.0131, 0.8125, 0.3685], ["O", 0.2071, 0.8493, 0.504], ["O", 0.4881, 0.9787, 0.688], ["Pr", 0.5478, 0.6448, 0.7412], ["Pr", 0.2055, 0.7547, 0.3093], ["Pr", 0.3572, 0.9781, 0.1512], ["Sc", 0.4622, 0.4585, 0.2351], ["O", 0.5236, 0.0933, 0.2101], ["Pr", 0.294, 0.4721, 0.5166], ["Sc", 0.648, 0.8986, 0.7044], ["O", 0.346, 0.3878, 0.3399], ["Pr", 0.3411, 0.2516, 0.9771], ["O", 0.1944, 0.321, 0.599], ["Pr", 0.4012, 0.8934, 0.5184], ["O", 0.0073, 0.135, 0.134], ["O", 0.9891, 0.0945, 0.36], ["Pr", 0.616, 0.9433, 0.2986], ["Sc", 0.7726, 0.0576, 0.5352], ["O", 0.4152, 0.4259, 0.8775], ["Pr", 0.1469, 0.4622, 0.2115], ["O", 0.0179, 0.8068, 0.8073], ["O", 0.5765, 0.8208, 0.8456], ["O", 0.9424, 0.6902, 0.6103], ["O", 0.8035, 0.6446, 0.8862], ["O", 0.5936, 0.3504, 0.3195], ["O", 0.8296, 0.215, 0.556], ["Sc", 0.8856, 0.5277, 0.9904], ["O", 0.6326, 0.1331, 0.4484], ["O", 0.5629, 0.5967, 0.252], ["O", 0.7895, 0.1611, 0.2292], ["Pr", 0.4321, 0.2092, 0.345], ["Sc", 0.8781, 0.0111, 0.1689], ["Pr", 0.262, 0.1441, 0.682], ["O", 0.1597, 0.5669, 0.3929], ["Sc", 0.5403, 0.1352, 0.6229], ["O", 0.9547, 0.4019, 0.6405], ["O", 0.6153, 0.3058, 0.606], ["Sc", 0.9271, 0.7469, 0.2263]]}, "structure_after_r2scan": {"lattice_angstrom": [[11.453, 0.061, 0.049], [0.061, 11.762, -0.143], [0.049, -0.143, 11.523]], "sites_fractional": [["O", 0.7245, 0.4317, 0.0578], ["Pr", 0.8179, 0.7865, 0.4784], ["Pr", 0.7864, 0.3094, 0.7446], ["Pr", 0.0958, 0.4303, 0.7744], ["O", 0.078, 0.6641, 0.1726], ["O", 0.6503, 0.9117, 0.5112], ["O", 0.094, 0.2935, 0.3233], ["Pr", 0.0967, 0.7622, 0.9921], ["Pr", 0.1743, 0.747, 0.6782], ["Sc", 0.703, 0.2838, 0.4436], ["O", 0.9097, 0.1435, 0.8424], ["O", 0.9153, 0.3921, 0.8795], ["Pr", 0.307, 0.5642, 0.9779], ["Sc", 0.8625, 0.7395, 0.7585], ["O", 0.3955, 0.1056, 0.5128], ["O", 0.5617, 0.8472, 0.1251], ["O", 0.7974, 0.9031, 0.8161], ["O", 0.3993, 0.7588, 0.6622], ["Pr", 0.0265, 0.2461, 0.5117], ["O", 0.2612, 0.7176, 0.8623], ["Sc", 0.9261, 0.2725, 0.2588], ["Pr", 0.7258, 0.8087, 0.0078], ["O", 0.7082, 0.7384, 0.6567], ["O", 0.8496, 0.3759, 0.3833], ["O", 0.955, 0.3939, 0.1433], ["Sc", 0.0694, 0.9583, 0.4413], ["O", 0.4871, 0.358, 0.089], ["Sc", 0.5793, 0.4602, 0.969], ["O", 0.7993, 0.8891, 0.2804], ["Pr", 0.0225, 0.2619, 0.9823], ["O", 0.2011, 0.3883, 0.0302], ["O", 0.4521, 0.5076, 0.6305], ["Sc", 0.7585, 0.0722, 0.88], ["O", 0.7541, 0.0246, 0.0483], ["O", 0.3589, 0.0492, 0.9667], ["O", 0.6384, 0.4553, 0.7997], ["O", 0.6746, 0.2179, 0.9078], ["Pr", 0.9852, 0.5398, 0.4964], ["O", 0.8612, 0.6319, 0.3586], ["O", 0.9098, 0.9466, 0.5602], ["O", 0.3353, 0.5748, 0.182], ["Sc", 0.1349, 0.1283, 0.2513], ["Pr", 0.6507, 0.2198, 0.1106], ["O", 0.4396, 0.2202, 0.7436], ["Sc", 0.5003, 0.3785, 0.7227], ["O", 0.1953, 0.9735, 0.2928], ["Pr", 0.3798, 0.886, 0.8506], ["O", 0.1709, 0.2385, 0.8427], ["O", 0.2991, 0.7916, 0.0971], ["Pr", 0.0043, 0.9936, 0.7401], ["O", 0.5098, 0.6174, 0.9952], ["O", 0.8213, 0.6506, 0.116], ["Sc", 0.4665, 0.7117, 0.1642], ["O", 0.943, 0.867, 0.0935], ["O", 0.051, 0.5777, 0.9312], ["O", 0.4288, 0.8287, 0.321], ["O", 0.2097, 0.9537, 0.7524], ["O", 0.0989, 0.08, 0.5787], ["O", 0.1516, 0.5563, 0.6403], ["Pr", 0.7498, 0.509, 0.2453], ["O", 0.2899, 0.1727, 0.1864], ["O", 0.7, 0.0726, 0.6945], ["O", 0.0133, 0.8149, 0.3636], ["O", 0.2059, 0.846, 0.5018], ["O", 0.4824, 0.983, 0.6939], ["Pr", 0.5549, 0.6451, 0.7478], ["Pr", 0.209, 0.7525, 0.3045], ["Pr", 0.3604, 0.9788, 0.1489], ["Sc", 0.4632, 0.4582, 0.2348], ["O", 0.5222, 0.0947, 0.2091], ["Pr", 0.2929, 0.4712, 0.5198], ["Sc", 0.6444, 0.8999, 0.7064], ["O", 0.3425, 0.3905, 0.3366], ["Pr", 0.3443, 0.2512, 0.9718], ["O", 0.2018, 0.3175, 0.5997], ["Pr", 0.4005, 0.8913, 0.5212], ["O", 0.0088, 0.1346, 0.1314], ["O", 0.9899, 0.0923, 0.3586], ["Pr", 0.6117, 0.9461, 0.3041], ["Sc", 0.7731, 0.0547, 0.533], ["O", 0.4135, 0.4258, 0.8758], ["Pr", 0.1513, 0.4599, 0.2171], ["O", 0.0185, 0.8091, 0.808], ["O", 0.5772, 0.8239, 0.8495], ["O", 0.9455, 0.694, 0.6075], ["O", 0.7973, 0.6483, 0.882], ["O", 0.5949, 0.3461, 0.3122], ["O", 0.8307, 0.2094, 0.5538], ["Sc", 0.8807, 0.5329, 0.9837], ["O", 0.6319, 0.1272, 0.4437], ["O", 0.565, 0.5949, 0.251], ["O", 0.7906, 0.169, 0.2415], ["Pr", 0.4288, 0.2107, 0.3461], ["Sc", 0.8794, 0.0146, 0.1762], ["Pr", 0.2643, 0.138, 0.6863], ["O", 0.1615, 0.5714, 0.3956], ["Sc", 0.5387, 0.1341, 0.6238], ["O", 0.952, 0.3984, 0.6383], ["O", 0.6138, 0.3022, 0.5998], ["Sc", 0.9269, 0.7451, 0.2242]]}, "run_times": ["r²SCAN and HSE06 on the channel's crystal in our DFT code (8 atoms): 8 s on 16 vCPUs (Intel Xeon).", "melt, quench and vibrations of the glass with PET-MAD, 6 runs (100 atoms): 1,997 to 2,659 s each on 4 vCPUs (AMD EPYC).", "r²SCAN relaxation of the glass in our DFT code, 6 runs (100 atoms): 139 to 370 s each on 16 vCPUs (AMD EPYC, Intel Xeon).", "levels of the glass in our DFT code, once with HSE06 and twice with dielectric-dependent PBE0, 6 runs (100 atoms): 253 to 613 s each on 16 vCPUs (AMD EPYC, Intel Xeon).", "melt and quench of the insulator on the channel with PET-MAD, 10 runs (275 atoms): 753 to 2,387 s each on 16 vCPUs (AMD EPYC, Intel Xeon).", "r²SCAN relaxation of the stack in our DFT code, 10 runs (371 atoms): 237 to 922 s each on 16 vCPUs (AMD EPYC, Intel Xeon)."]}